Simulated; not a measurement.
{"formula": "Nb3WTe7Se", "space_group": "R3m", "property": "relaxed structure and formation energy", "method": {"name": "r²SCAN+rVV10", "program": "dft", "known_error": "On layered crystals in our tests, it missed measured formation enthalpies by 0.08 eV per atom and volumes by 1.9% on average. Its competing phases and elements may have used any of our builds. Put on one zero, their energies agreed within 0.13 meV per atom in nine of ten, but about one magnetic run in fifty ended in another state."}, "notes": ["A learned potential took the relaxation's first steps, and DFT finished it. No distortion of lower symmetry was looked for, except any that an order of spins or orbitals brings, so the crystal may be unstable against one.", "The values with spin–orbit coupling rest on a further run, with no atom moved and the spins started along c. All the others leave it out.", "The hull is built from a list of measured and predicted phases of these elements, in the same method. Most of those were relaxed by a learned potential and then loosely by DFT, which in a few left the potential's cell as it was.", "In our tests the cohesive energies of 22 transition metals missed by 0.4 eV per atom on average, and a compound carries its elements' errors in proportion.", "The states at the Fermi level are averaged over about 0.1 eV.", "A label such as Nb1 counts that element's sites, in the structure's order.", "The formation energy is relative to bcc Nb, bcc W, trigonal Te and trigonal Se.", "Our list of phases has no other structure of this formula, so none was compared.", "r²SCAN+rVV10 can give a metal moments that are too large, or that the real one lacks, and can choose the wrong order."], "caution": "Some of these results are doubtful; see the notes after them.", "structure": {"cell": {"a": 3.623, "c": 83.566}, "sites": [["Nb", "3a", 0, 0, 0], ["Nb", "3a", 0, 0, 0.2486], ["Nb", "3a", 0, 0, 0.4974], ["W", "3a", 0, 0, 0.7457], ["Te", "3a", 0, 0, 0.1418], ["Te", "3a", 0, 0, 0.1861], ["Te", "3a", 0, 0, 0.4337], ["Te", "3a", 0, 0, 0.6445], ["Te", "3a", 0, 0, 0.6888], ["Te", "3a", 0, 0, 0.893], ["Te", "3a", 0, 0, 0.9374], ["Se", "3a", 0, 0, 0.3939]], "relaxed_in": "r²SCAN+rVV10", "before_relaxation": {"source": "a calculated one, made by putting other elements into a structure from the Materials Project or the Crystallography Open Database and relaxing it with the learned potential PET-OMat", "space_group": "R3m", "cell": {"a": 3.614, "c": 86.18}, "sites": [["Nb", "3a", 0, 0, 0], ["Nb", "3a", 0, 0, 0.2505], ["Nb", "3a", 0, 0, 0.5006], ["W", "3a", 0, 0, 0.7494], ["Te", "3a", 0, 0, 0.1454], ["Te", "3a", 0, 0, 0.189], ["Te", "3a", 0, 0, 0.437], ["Te", "3a", 0, 0, 0.6448], ["Te", "3a", 0, 0, 0.6886], ["Te", "3a", 0, 0, 0.8953], ["Te", "3a", 0, 0, 0.9389], ["Se", "3a", 0, 0, 0.3979]]}}, "values": {"formation_energy_eV_per_atom": -0.456, "energy_above_hull_meV_per_atom": 45, "cohesive_energy_eV_per_atom": 4.53, "band_gap_eV": 0.0, "states_at_fermi_level_per_eV_per_atom": 0.31, "unenhanced_sommerfeld_coefficient_mJ_per_K2_per_mol_of_atoms": 0.74, "density_g_per_cm3": 7.52, "volume_Å3_per_atom": 26.39, "magnetic_order": "ferrimagnetic", "kind_of_order_is_decided_in_this_method": false, "net_moment_μB_per_formula_unit": 0.85, "formation_energy_with_spin_orbit_eV_per_atom": -0.447, "band_gap_with_spin_orbit_eV": 0.0, "states_at_fermi_level_with_spin_orbit_per_eV_per_atom": 0.32, "dimensions_of_bonding": 2, "is_polar": true, "nearest_neighbours_Å": {"W–Se": 2.6, "W–Te": 2.75, "Nb–Te": 2.79}, "neighbours": {"Nb1, Nb2 and Nb3": "6 Te at 2.79 to 2.80 Å [NbTe₆ trigonal prism]", "W": "3 Se at 2.60 Å and 3 Te at 2.75 Å [WSe₃Te₃ trigonal prism]", "Te1, Te2, Te4, Te5, Te6 and Te7": "3 Nb at 2.79 to 2.80 Å", "Te3": "3 W at 2.75 Å", "Se": "3 W at 2.60 Å"}, "shortest_distances_of_other_pairs_Å": {"Nb–Nb": 3.62, "W–W": 3.62}, "lowest_mixture_of_other_formulas": [{"formula": "NbTe2", "space_group": "C2/m", "share_of_atoms": 0.75, "formation_energy_eV_per_atom": -0.547, "structure_is_from": "the Materials Project"}, {"formula": "WSe2", "space_group": "P6_3/mmc", "share_of_atoms": 0.125, "formation_energy_eV_per_atom": -0.614, "structure_is_from": "the Materials Project"}, {"formula": "WTe2", "space_group": "Pmn2_1", "share_of_atoms": 0.125, "formation_energy_eV_per_atom": -0.115, "structure_is_from": "the Materials Project"}], "energy_above_that_mixture_meV_per_atom": 45}, "notes_on_the_results": {"notes": ["Through its 6 Te, each Nb shares edges with 6 Nb. Through its 3 Te and 3 Se, W shares edges with 6 W.", "The strongest bonds, judged by their lengths, form layers, and the shortest contact between those is Te–Se at 3.84 Å.", "The magnetic order is undecided, since the lowest states are too close to rank with confidence."]}, "run_times": {"relaxation_and_ground_state": ["The learned potential PET-MAD, first guess at the structure, which DFT may not use (12 atoms): 18 s on 4 vCPUs (AMD EPYC).", "r²SCAN+rVV10 single point, 2 runs (12 atoms): 17 s (49 k-points, spin-polarised) and 22 s (169 k-points, light settings) on 4 vCPUs.", "r²SCAN+rVV10 single point, 21 runs (spin-polarised, light settings): from 9 s (12 atoms, 169 k-points) to 3.4 min (48 atoms, 64 k-points) on 16 vCPUs, summing to 19 min.", "r²SCAN+rVV10 relaxation, 6 runs (spin-polarised): from 21 s (12 atoms, 121 k-points, 7 steps) to 8.4 min (48 atoms, 128 k-points, 5 steps) on 16 vCPUs, summing to 12 min.", "r²SCAN+rVV10 single point with band energies (12 atoms, 512 k-points, bands at 91 k-points, spin-polarised): 42 s on 16 vCPUs (AMD EPYC).", "r²SCAN+rVV10 single point with density of states (12 atoms, 64 k-points, 512-point k-mesh for the density of states, spin-polarised): 14 s on 16 vCPUs (AMD EPYC).", "r²SCAN+rVV10+SOC single point with density of states (12 atoms, 64 k-points, 512-point k-mesh for the density of states): 39 s on 16 vCPUs (AMD EPYC).", "Together these used 8.7 vCPU-hours."]}}